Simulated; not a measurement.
{"formula": "CaReO3", "space_group": "Imm2", "property": "effective masses", "method": {"name": "r²SCAN without spin–orbit coupling or phonons, as the bare bands' conductivity masses, averaged over each edge's carriers at 300 K", "program": "The DFT code and BoltzTraP2 26.3.1", "known_error": "In our tests against HSE06 with spin–orbit coupling, r²SCAN's mean masses were 8% off for the electrons of 12 semiconductors and 13% off for the holes of nine, which were mostly too light."}, "notes": ["A carrier's mass is the harmonic mean over directions.", "The distance to the next band is the least at one k-point, among the states within 0.1 eV of the edge.", "Spin–orbit coupling on its heavy atoms can change the masses markedly.", "Values are capped at 50 mₑ. A heavier mass is only rough, and the interpolation's noise can make it far too light.", "Coordinates of k are in the reciprocal axes of the conventional cell.", "The remaining notes are on the crystal's structure and ground state.", "The gap in r²SCAN is typically 20 to 30% too narrow, by our tests."], "structure": {"cell": {"a": 6.115, "b": 10.146, "c": 5.072}, "sites": [["Ca", "4d", 0, 0.1787, 0], ["Re", "4c", 0.313, 0, 0.4866], ["O", "4c", 0.229, 0, 0.1455], ["O", "8e", 0.2496, 0.344, 0.1444]], "relaxed_in": "r²SCAN", "starting_structure": "a calculated one from the Alexandria database"}, "values": {"electron_mass_mₑ": 0.95, "electron_masses_by_direction_mₑ": {"along a": 0.34, "along c": 5.0, "along b": "over 50"}, "electron_density_of_states_mass_mₑ": 4.2, "effective_density_of_conduction_states_at_300_K_per_cm3": 2.2e+20, "conduction_bottom_at": "zone-boundary point k = (0.5, 0.5, 0.5)", "distance_to_the_next_conduction_band_eV": 0.5, "hole_mass_mₑ": 2.4, "hole_masses_by_direction_mₑ": {"along a": 1.1, "along c": 2.6, "along b": "over 50"}, "hole_density_of_states_mass_mₑ": 5.1, "effective_density_of_valence_states_at_300_K_per_cm3": 2.9e+20, "valence_top_at": "zone-boundary point k = (0.5, 0.5, 0.5)", "distance_to_the_next_valence_band_eV": 0.13}, "ground_state": {"method": "r²SCAN", "program": "dft", "energy_above_hull_meV_per_atom": 84, "magnetic_order": "none"}, "notes_on_the_results": {"notes": ["Electrons, whose edge lies at the zone-boundary point k = (0.5, 0.5, 0.5): 0.34 mₑ along a, 4.96 along c and 180 along b, with a harmonic mean of 0.95. Their density-of-states mass, with all bands and valleys, is 4.21 mₑ. At the edge's own wavevector, the next band lies 0.68 eV higher. Among the states within 0.1 eV of the edge, that vertical distance falls to about 0.50 eV.", "Holes, whose edge lies at the zone-boundary point k = (0.5, 0.5, 0.5): 1.12 mₑ along a, 2.65 along c and 160 along b, with a harmonic mean of 2.36. Their density-of-states mass, with all bands and valleys, is 5.14 mₑ. At the edge's own wavevector, the next band lies 0.25 eV lower. Among the states within 0.1 eV of the edge, that vertical distance falls to about 0.13 eV.", "The remaining notes are on the crystal's structure and ground state.", "The crystal lies 84 meV per atom above another structure of this formula, one from our own calculations in space group Cmcm."]}, "run_times": {"this_property": ["r²SCAN single point with band energies (10 atoms, 72 k-points, bands at 65 k-points): 19 s on 4 vCPUs (Intel Xeon).", "r²SCAN single point with band energies, 4 runs (10 atoms, 72 k-points): from 13 s (bands at 320 k-points) to 15 s (bands at 177 k-points) on 16 vCPUs (Intel Xeon), summing to 56 s.", "BoltzTraP2, band interpolation and Boltzmann transport (10 atoms, 3 bands, 468 irreducible k-points): 5 s on 4 vCPUs (Intel Xeon).", "Together these used 17 vCPU-minutes."]}}